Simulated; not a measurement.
{"property": "capture of carriers at a defect's level", "host": "wurtzite AlN", "formula": "AlN", "space_group": "P6_3mc", "defect": "O on a site of N next to an interstitial N", "symbol": "O_N–N_i", "level": "(+3/+2)", "series": ["Capture at the levels of O_N–N_i in wurtzite AlN", "Capture at the (+3/+2) level of O_N in wurtzite AlN, alone and with a neighbouring defect", "Capture at the (+3/+2) level of N_i in wurtzite AlN, alone and with a neighbouring defect"], "method": "Every value is calculated by DFT, and not measured, in our plane-wave PAW DFT code. Each is under its method's name: the screened hybrid HSE06; DD-r²SCAN, which is r²SCAN with a share of 1/ε∞ = 0.236 of unscreened exact exchange; the middle-range hybrid HISS; or plain r²SCAN, whose gap is too narrow. The cell has 160 sites, on r²SCAN's lattice, with one mean-value k-point and smooth cutoffs centred on 510 eV (HSE06 and HISS) and 540 eV (DD-r²SCAN and r²SCAN). Each charge's start came from a search of many sites, shapes and spins in r²SCAN and HSE06, on an earlier build, or from further HSE06 relaxations that bettered it. HSE06 relaxed those starts. To find two states that a downhill path joins, one charge's structure is then given the other charge and relaxed. Each method relaxed both states at those spins, and followed each along the line through the minima, with closed shells kept unpolarised. Lower electronic states were searched for at both minima's structures, and not at the other points. The points take a looser SCF tolerance than the default, which moved a test's energy by under 0.2 meV. Where the carrier leaves its orbital on the defect, the difference of the two curves is extended as a straight line. Levels have Kumagai and Oba's correction (Phys. Rev. B 89, 195205), and count from that method's own band edges. The ions beyond the cell are added, as a second vibration that a point charge displaces, to the relaxation energies, Huang–Rhys factors, light, barriers and cross-sections. Cross-sections follow Alkauskas, Yan and Van de Walle (Phys. Rev. B 90, 075202), on each method's anharmonic curves. All take HSE06's electron–phonon coupling with the bands within 26 meV of the edge, uncorrected for the cell's charge, and a point charge's Sommerfeld factor at HSE06's harmonic mean mass. That analysis is by our own code. There is no spin–orbit coupling, dispersion term, vibrational entropy or narrowing of the gap by vibrations.", "lab_check": {"result": "This kind missed most of the marks that were set before it was compared with measurements. Only its levels passed. The figures are HSE06's, mostly for Si, Ge and GaN, and no gate oxide or silicon nitride was checked.", "levels": "Passed in HSE06 and DD-r²SCAN, and missed in the other two. 55 of 57 were found, and missed by 0.13 eV on average (10% of the gap), and by up to 0.67. DD-r²SCAN's missed by 0.13, HISS's by 0.18 and r²SCAN's by 0.28. Differences within a host missed by 0.14 eV, which is 90% of their mean size, though those over 0.2 eV had the right sign in 93% of pairs. The only three in oxides (Ga₂O₃ and ZnO) were all about 0.4 eV too shallow (34 to 71% of their depth). HSE06's gaps of GaN and AlN are 8% too narrow, and the other hybrids' 5 to 16% too wide. Oxides' gaps may be further off.", "relaxation_energies": "Missed. 20 were too large by 0.17 eV on average (53% of the measured mean), as an offset and not a factor, and the other hybrids' were larger still. In GaN about 0.07 eV of that comes from how the measured ones are defined. Changes within a host were good to 28%, and those over 0.1 eV had the right sign in 96% of pairs. Ten phonon energies were 37% too low, largely as they leave out the ions beyond the cell.", "light": "Missed. All 16 energies were too low, by 0.45 eV on average (17%; DD-r²SCAN's missed by 12% and HISS's by 11%) and by up to 1.3 in ZnO, though changes over 0.2 eV within a host all had the right sign. Ten widths in GaN were within 11% on average, but their order was unreliable.", "cross_sections": "Missed badly. 30 of 44 got a value. The 16 that release under three times their relaxation energy were off by a median factor of 10, and by up to 10⁵. The other 14 were off by a median factor of about 6,000, and by up to 10¹⁰ or more, nearly all too low, as were all 7 at attractive centres.", "barriers": "Missed. The cross-sections' own had a value for only 11, which missed by 0.02 eV on average, or as much as their size. Of the 16 classical barriers on the curves, 8 were under 0.1 eV, and the rest were 0.12 to 2.3 eV. So a high barrier or a small cross-section here doesn't show that the real capture is slow."}, "known_error": "A random sample, of 69 levels of 25 defects, was repeated in HSE06 in a cell about twice as large, at one k-point. In gaps over 2 eV the levels moved by 0.3% of the gap on average, the relaxation energies by 1.5% of their mean and the barriers by 5% of theirs. In narrower gaps those were 1.3%, 7% and 27%, the last mostly in a few cases. Cross-sections typically moved under twofold, but at worst by over 10⁵ (in Ge). By the later, fuller set of those repeats, about one in nine distances between the minima, and one in seven Huang–Rhys factors, moved by 10% or more. Searching 26 crossings in all coordinates changed their barriers by about 20% of their mean, and lowered 5 by over 0.1 eV. In a small cell, VASP's HSE06 repeated 172 sums of the two relaxation energies to 0.3% of their mean in the wider gaps, and to 0.5% in the narrower. In one more it ended in another electronic state, and was 55% higher. A barrier that rests on an extended curve is rough. Searching 61 defects again, with three times the random moves, found a lower state at 7 of their 183 stable charges (4%).", "definitions": "Q is the mass-weighted distance along the straight line from the higher charge's minimum (x = 0) to the lower's (x = 1). A charge's relaxation energy is its energy at the other's structure above its own minimum. Its phonon energy is from the cell's curvature along Q about that minimum, and its Huang–Rhys factor counts the phonons in its relaxation. A barrier on the curves is the least classical energy at which the two states meet, with the carrier at its band's edge. Tunnelling or a crossing off the line can make a real activation energy far lower, and a repulsive centre's field adds to it. Marcus's is (released − λ)²/4λ, for the mean relaxation energy λ, where the two are within twofold. A capture is inverted if it releases more than the final charge's relaxation energy. Light's energies are vertical ones, between the level and that band's edge. They're given where they lie in the gap and both charges keep the carrier on the defect, and don't show that it glows. A width is at half height, for a Gaussian. It takes one vibration along the line for all those in the cell, and so is narrower than they would give wherever soft and stiff ones both take part. A cross-section is for direct capture by many phonons alone, into one final structure, and is the coefficient over √(3kT/m), with the density-of-states mass. It leaves out capture through excited or hydrogen-like states, other vibrations, Auger capture and light, so a real one can be far larger. The carrier is taken to be in its band, though many oxides trap holes by themselves. A host's atom between the sites, with an empty site beside it, has sometimes just swung aside by about 1 Å, with its bonds whole. A small v is a vacancy.", "notes_with_values_in_HSE06_unless_they_name_another_method": ["Some of these results are doubtful; see the notes after them."], "band_gap_eV": {"HSE06": 5.59, "DD-r²SCAN": 6.65, "HISS": 6.62, "r²SCAN": 4.91}, "level_above_valence_band_eV": {"HSE06": 0.07, "DD-r²SCAN": 0.36, "HISS": 0.35, "r²SCAN": -0.48}, "distance_between_the_minima_u½Å": {"HSE06": 2.36, "DD-r²SCAN": 2.36, "HISS": 2.48, "r²SCAN": 2.03}, "longest_move_of_an_atom_Å": {"HSE06": 0.31, "DD-r²SCAN": 0.32, "HISS": 0.33, "r²SCAN": 0.28}, "part_of_each_relaxation_energy_from_ions_beyond_the_cell_eV": 0.2, "states": [{"charge": 3, "net_spin_μB": 1, "structure_in_HSE06": "One O lies on a 4-fold site of N, with 4 Al at 1.88 to 1.96 Å. One N lies 0.77 Å from a 4-fold site of N, with 1 N at 1.18 Å and 1 Al at 2.01 Å. Those two atoms are 2.53 Å apart. Of the host's other atoms, these have drawn together: N–Al from 3.08 to 2.14 Å. Of the host's other atoms, these have drawn apart: Al–N from 1.89 to 2.57 Å and Al–N from 1.90 to 2.94 Å.", "relaxation_is_a_rough_one_from_an_extended_curve_in": "r²SCAN", "relaxation_energy_eV": {"HSE06": 1.09, "DD-r²SCAN": 1.18, "HISS": 1.34, "r²SCAN": 0.8}, "phonon_energy_meV": {"HSE06": 36, "DD-r²SCAN": 38, "HISS": 39, "r²SCAN": 35}, "Huang_Rhys_factor": {"HSE06": 26.0, "DD-r²SCAN": 27.0, "HISS": 31.0, "r²SCAN": 19.0}}, {"charge": 2, "net_spin_μB": 2, "structure_in_HSE06": "One O lies on a 4-fold site of N, with 4 Al at 1.89 to 1.97 Å. One N lies 0.74 Å from a 4-fold site of N, with 1 N at 1.26 Å and 2 Al at 1.91 to 1.92 Å. Those two atoms are 2.53 Å apart. Of the host's other atoms, these have drawn apart: Al–N from 1.89 to 2.55 Å and Al–N from 1.90 to 2.68 Å.", "relaxation_energy_eV": {"HSE06": 1.52, "DD-r²SCAN": 1.59, "HISS": 1.72, "r²SCAN": 1.2}, "phonon_energy_meV": {"HSE06": 53, "DD-r²SCAN": 54, "HISS": 55, "r²SCAN": 51}, "Huang_Rhys_factor": {"HSE06": 26.0, "DD-r²SCAN": 27.0, "HISS": 29.0, "r²SCAN": 22.0}}], "electron_capture": {"reaction": "O_N–N_i(+3) + e⁻ → O_N–N_i(+2)", "centre": "attractive", "energy_released_eV": {"HSE06": 5.52, "DD-r²SCAN": 6.28, "HISS": 6.27, "r²SCAN": 5.39}, "barrier_rests_on_an_extended_curve_in": "HSE06 and r²SCAN", "barrier_on_the_curves_eV": {"HSE06": "over 2.5", "DD-r²SCAN": "over 2.5", "HISS": "over 2.5", "r²SCAN": "over 2.5"}, "Marcus's_barrier_eV": {"HSE06": "over 2.5", "DD-r²SCAN": "over 2.5", "HISS": "over 2.5", "r²SCAN": "over 2.5"}, "emitted_light_eV": {"HSE06": 4.0, "DD-r²SCAN": 4.7, "HISS": 4.55, "r²SCAN": 4.19}, "its_width_at_0_K_eV": {"HSE06": 0.63, "DD-r²SCAN": 0.65, "HISS": 0.65, "r²SCAN": 0.61}, "doubts_on_the_cross_section": "In HSE06 the capture releases over three times its relaxation energy, where one vibration gives far too little, and other routes usually take over. An attractive centre often captures much faster through its hydrogen-like states.", "direct_multiphonon_cross_section_at_300_K_cm²": {"HSE06": "under 1e-24", "DD-r²SCAN": "under 1e-24", "HISS": "under 1e-24", "r²SCAN": "under 1e-24"}, "in_HSE06": {"coupling_eV_per_u½Å": 0.056, "coupling_taken_at": "O_N–N_i(+2)", "Sommerfeld_factor_at_300_K": 33.0}}, "hole_capture": {"reaction": "O_N–N_i(+2) + h⁺ → O_N–N_i(+3)", "centre": "repulsive", "energy_released_eV": {"HSE06": 0.07, "DD-r²SCAN": 0.36, "HISS": 0.35, "r²SCAN": -0.48}, "Marcus's_barrier_eV": {"HSE06": 0.29, "DD-r²SCAN": 0.19, "HISS": 0.23, "r²SCAN": 0.55}, "absorbed_light_that_frees_the_carrier_eV": {"HSE06": 1.59, "DD-r²SCAN": 1.95, "HISS": 2.07, "r²SCAN": 0.71}, "doubts_on_the_cross_section": "A point charge overstates the repulsion of so heavy or weakly screened a carrier.", "direct_multiphonon_cross_section_at_300_K_cm²": {"HSE06": "under 1e-24", "DD-r²SCAN": "under 1e-24", "HISS": "under 1e-24", "r²SCAN": "under 1e-24"}, "in_HSE06": {"coupling_eV_per_u½Å": 0.0018, "coupling_taken_at": "O_N–N_i(+3)", "Sommerfeld_factor_at_300_K": 4.3e-06}}, "agreement_between_methods": {"the_level_lies": {"in the gap's lower half": "HSE06, DD-r²SCAN and HISS", "outside the gap": "r²SCAN"}, "the_lower_barrier_on_the_curves_is": {"the hole's": "HSE06, DD-r²SCAN, HISS and r²SCAN"}, "the_electron's_capture_is": {"inverted": "HSE06, DD-r²SCAN, HISS and r²SCAN"}, "the_hole's_capture_is": {"not inverted": "HSE06, DD-r²SCAN, HISS and r²SCAN"}, "range_of_λ_among_the_hybrids_as_percent_of_its_mean": 16}, "atoms_in_HSE06": {"orbital_that_takes_the_carrier": "By Löwdin's projections at x = 0.5 and one k-point, which can make like atoms differ, it has 45% on N2 (mostly p) and 29% on N1 (mostly p), and 2% on the half of the atoms that is furthest from the defect.", "bonds_and_near_distances_that_change_most_Å_from_+3_to_+2": ["N3–Al1 2.139 → 2.531", "Al5–N1 2.309 → 1.922", "Al7–Al1 2.632 → 2.800", "Al1–N1 2.005 → 1.905", "Al6–N2 2.001 → 1.904", "N2–N1 1.177 → 1.264"], "columns": "atom | place at x = 0, in Å from the defect's middle | move to x = 1, in Å | moments at x = 0 and 1, in μB | Bader charges likewise", "nearest_atoms": ["O1 | -0.05 0.78 -0.99 | 0.00 -0.01 0.03 | 0.00 0.01 | -1.78 -1.78", "N1 | 0.05 -0.78 0.99 | -0.09 0.19 0.17 | 0.52 0.76 | -0.46 -0.91", "N2 | -0.05 -1.48 1.94 | 0.00 -0.09 0.03 | 0.24 0.73 | -0.69 -0.95", "Al1 | -0.06 -1.10 -0.98 | 0.01 0.01 0.31 | 0.02 0.06 | 2.51 2.50", "Al2 | -0.05 0.79 -2.92 | 0.00 -0.04 0.04 | 0.00 0.00 | 2.50 2.50", "Al3 | -1.65 1.61 -0.25 | -0.01 0.01 0.02 | 0.00 0.01 | 2.50 2.49", "Al4 | 1.56 1.62 -0.25 | 0.01 0.01 0.01 | 0.00 0.01 | 2.50 2.49", "Al5 | -0.04 1.05 2.40 | -0.01 -0.09 -0.10 | 0.01 0.05 | 2.46 2.48", "Al6 | 1.76 -2.19 2.43 | -0.06 -0.01 -0.04 | 0.04 0.06 | 2.48 2.48", "N3 | -0.05 -1.10 -3.12 | 0.01 -0.01 -0.08 | 0.00 0.00 | -2.51 -2.49", "Al7 | -1.70 -2.08 -2.79 | 0.05 0.03 0.03 | 0.00 0.00 | 2.48 2.49"]}, "curves_in_HSE06": {"columns": "x | Q in u½Å | the cell's energy in eV above its own minimum, of O_N–N_i(+3) | of O_N–N_i(+2). Brackets mark a point that the curve leaves out, as one charge's electrons are changing their state there or before it, and a dash one that wasn't obtained.", "points": ["-1.36 | -3.19 | 2.681 | (5.844)", "-1.09 | -2.56 | 1.473 | 4.456", "-0.78 | -1.84 | 0.657 | 3.332", "-0.40 | -0.95 | 0.155 | 2.272", "0.00 | 0.00 | 0.000 | 1.319", "0.25 | 0.59 | 0.054 | 0.811", "0.50 | 1.18 | 0.215 | 0.395", "0.75 | 1.77 | 0.490 | 0.108", "1.00 | 2.36 | 0.890 | 0.000", "1.29 | 3.04 | (1.267) | 0.178", "1.52 | 3.59 | – | 0.631", "1.76 | 4.14 | – | 1.436", "1.98 | 4.67 | – | 2.644"]}, "host_crystal": {"primitive_cell_Å": ["3.1071 0.0000 0.0000", "-1.5536 2.6908 0.0000", "0.0000 0.0000 4.9789"], "supercell_matrix": [[-4, 0, 0], [1, -2, 2], [2, 5, 0]], "nearest_image_Å": 12.4, "means_over_directions_in_r²SCAN": {"optical_permittivity": 4.24, "static_permittivity": 8.23, "mean_longitudinal_optical_phonon_meV": 113}, "masses_of_one_band_and_valley_in_HSE06": {"electron": {"density_of_states": 0.3, "harmonic_mean": 0.3}, "hole": {"density_of_states": 1.6, "harmonic_mean": 0.64}}}, "notes_on_the_results": {"notes_with_values_in_HSE06_unless_they_name_another_method": ["In the search for starts this pair at +3 and +2 lay above its separated parts at every Fermi level, so there it isn't bound, and would last only while they can't move.", "In r²SCAN the level lies outside the gap, so one of the two charges would give up its carrier to a band."]}, "run_times": ["HSE06 relaxation and search for lower electronic states in our DFT code, 3 runs (161 atoms): 21 to 55 s each on one H100.", "HSE06 in our DFT code: both charges' relaxations, the points of both curves, and the searches for lower electronic states (161 atoms): 158 s on one H100.", "HSE06 relaxation of the perfect supercell, and band edges in the primitive cell, in our DFT code (160 atoms): 10 s on one H200.", "HSE06 electron–phonon couplings with the band edges in our DFT code (161 atoms): 109 s on one H100.", "DD-r²SCAN in our DFT code: both charges' relaxations, the points of both curves, and the searches for lower electronic states (161 atoms): 221 s on one H100.", "DD-r²SCAN relaxation of the perfect supercell, and band edges in the primitive cell, in our DFT code (160 atoms): 15 s on one H200.", "HISS in our DFT code: both charges' relaxations, the points of both curves, and the searches for lower electronic states (161 atoms): 236 s on one H100.", "HISS relaxation of the perfect supercell, and band edges in the primitive cell, in our DFT code (160 atoms): 26 s on one H200.", "r²SCAN in our DFT code: both charges' relaxations, the points of both curves, and the searches for lower electronic states (161 atoms): 796 s on 32 vCPUs (AMD EPYC 9755).", "r²SCAN relaxation of the perfect supercell, and band edges in the primitive cell, in our DFT code (160 atoms): 20 s on one H200."]}